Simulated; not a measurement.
{"material": "A free film of hexagonal (P-3m1) La2O3 with (01-11) faces, 8 layers of cations thick, at its crystal's own lattice, bare", "series": ["A free film of hexagonal (P-3m1) La2O3 with (01-11) faces, at its crystal's own lattice, bare. What changes is the thickness."], "method": "Plane-wave PAW DFT in VASP 6.6.1, with static nuclei and a 600 eV cutoff, on a neutral periodic film of La16O24 with 14 Å of vacuum and a dipole correction. It was cut from the crystal's r²SCAN+rVV10 structure (indexed on a cell of 3.927, 3.927 and 6.079 Å at 90.0°, 90.0° and 120.0°), with a face of 3.927 × 7.237 Å at 74.3°. Energies are on a 3×1 k-mesh that is shifted off Γ. Levels are on a 4×2 one with Γ, which can miss a band's edge, and so are HSE06's energies, as differences from r²SCAN+rVV10's. One-shot HSE06 is HSE06's energy and levels on r²SCAN+rVV10's orbitals, without self-consistency. There is no vibrational energy, substrate or electrode. The learned potential PET-MAD, with an electrostatic term of ours, relaxed 181 arrangements of a face on 1 cut between the layers of cations, with the inside held, and then 10 whole films. With its steps, r²SCAN+rVV10 relaxed 1 structure. No larger cell was searched, and no other phase unless the film fell into it. Every atom was free, with no symmetry. The other functionals' values are single points on that structure and on its crystal's. By our own marks, a film keeps its phase if at most a twentieth of its middle layers' bonds break, as few are new, and as vectors they lie within 0.35 Å of the crystal's on average. A bond that moves by over 1.2 Å counts as broken.", "known_errors": ["r²SCAN+rVV10's bare surface energies, as means over Wulff shapes, against 17 measured on oxides, nearly all by calorimetry on powders: 28% off on average (our mark is 25%), and 7 are too large in size; the changes between them are 79% off (mark 50%), and 37 of 49 go the right way. This missed our marks. The measurements disagree too: monoclinic ZrO2 has 3.45 J/m² by its heat of solution (Radha et al., 2009), and 1.93 by that of adsorbing water (Drazin and Castro, 2015).", "r²SCAN+rVV10's shifts of the outer atoms, against 18 from diffraction on TiO2, Al2O3, MgO and ZnO: 64% off on average (our mark is 40%), and 12 are too large in size; 16 of 18 have the right sign. This missed our marks.", "The crystals' ionisation energies in HSE06, one-shot or self-consistent, against 9 from photoemission on oxides and GaN: 7% off on average (our mark is 10%), and 3 are too large in size; the changes between them are 71% off (mark 50%), and 24 of 27 go the right way. This missed our marks.", "A search with twice the effort, from another seed, found a lower form, by over 0.02 J/m², in 0 of 40 bare films that keep their phase. The largest gain was 0.00 J/m², or 0% of their mean surface energy.", "The records give the forms so found, but a film with no such start may have missed as much.", "In PBEsol, Quantum ESPRESSO's energies for each area differ from VASP's by 1.1% on average, in 82 of our bare films.", "On average over the 28 of our bare La2O3 films that had both, one-shot HSE06 differs from self-consistent HSE06 by 0.1% in the energy for each area, +0.13 eV (+2.4%) in the ionisation energy and +0.15 eV (+3.5%) in the gap."], "thickness_at_the_crystal's_density_nm": 2.37, "r²SCAN+rVV10_phase": "Of the 76 bonds that its middle has as cut, it has broken 0, and it has made 0 new. As vectors they lie 0.05 Å from the crystal's. The coordination there is 5.9. So it keeps its phase.", "energies": {"about": "The film's energy over that of its crystal, for the area of its two faces, so it's their mean.", "surface_energy_J_per_m2": {"r²SCAN+rVV10": 0.932, "r²SCAN": 0.75, "PBEsol": 0.721, "LDA": 0.857, "one-shot HSE06": 0.673, "spread_as_percent_of_the_main_value": 28}, "the_compound's_usual_phase": "hexagonal (P-3m1)", "the_film's_energy_over_that_phase's_crystal_meV_per_cation": {"r²SCAN+rVV10": 198.9, "r²SCAN": 160.1, "PBEsol": 153.9, "LDA": 182.9, "one-shot HSE06": 143.7}}, "r²SCAN+rVV10_stress": {"about": "The film's stress beyond its crystal's, as the mean of its two faces. It's positive where a face would shrink, and x is along the cell's first axis.", "surface_stress_N_per_m": {"xx": 1.99, "yy": 1.12, "xy": -0.01}}, "levels_eV": {"the_top's_vacuum_over_the_bottom's": {"r²SCAN+rVV10": 0.0, "r²SCAN": 0.0, "PBEsol": 0.0, "LDA": 0.0}, "about_the_edges": "Against the vacuum beside each face. The film's own edges are its last filled and first empty levels, wherever in the film they lie. The crystal's edges are those of the bulk, placed by the mean potential at the middle layers' cations, so they leave out surface states and confinement.", "the_film's_own_edges": {"r²SCAN+rVV10": {"top": {"ionisation_energy": 5.06, "electron_affinity": 1.18}, "bottom": {"ionisation_energy": 5.06, "electron_affinity": 1.18}, "gap": 3.88}, "one-shot HSE06": {"top": {"ionisation_energy": 5.77, "electron_affinity": 1.01}, "bottom": {"ionisation_energy": 5.77, "electron_affinity": 1.01}, "gap": 4.76}}, "the_crystal's_edges": {"r²SCAN+rVV10": {"top": {"ionisation_energy": 5.25, "electron_affinity": 1.0}, "bottom": {"ionisation_energy": 5.25, "electron_affinity": 1.0}, "gap": 4.25}, "one-shot HSE06": {"top": {"ionisation_energy": 5.96, "electron_affinity": 0.47}, "bottom": {"ionisation_energy": 5.97, "electron_affinity": 0.47}, "gap": 5.5}}}, "r²SCAN+rVV10_structure": {"about": "Coordinations are Hoppe's effective ones, with their weighted bond lengths. An anion's charge is Bader's, with its hydrogens'. A face's anions are those down to 1.2 Å under its outer layer of cations.", "space_group_within_0.05_A": "C2/m", "its_cut_leaves_two_like_faces": true, "the_crystal": {"coordination": 6.0, "bond_A": 2.45, "bader_charge_e": 2.08, "anions": ["2 O on 4 cations at 2.38 Å, -1.36 e", "1 O on 6 cations at 2.71 Å, -1.43 e"]}, "layers_of_cations_from_the_top": {"coordination": [5.0, 6.1, 5.8, 6.0, 6.0, 5.8, 6.1, 5.0], "bond_A": [2.409, 2.448, 2.445, 2.452, 2.452, 2.445, 2.448, 2.409], "bader_charge_e": [2.07, 2.08, 2.08, 2.08, 2.08, 2.08, 2.08, 2.07]}, "spacings_between_them_A": [2.922, 2.991, 2.961, 2.972, 2.962, 2.992, 2.922], "their_changes_from_the_crystal's_percent": [-1.6, 0.8, -0.2, 0.1, -0.2, 0.8, -1.6], "each_face's_anions_and_any_foreign_ones_inside": {"top": ["1 O on 3 cations at 2.34 Å, -1.37 e", "1 O on 4 cations at 2.35 Å, -1.34 e", "1 O on 5 cations at 2.70 Å, -1.44 e"], "bottom": ["1 O on 3 cations at 2.34 Å, -1.37 e", "1 O on 4 cations at 2.35 Å, -1.34 e", "1 O on 5 cations at 2.70 Å, -1.44 e"]}, "cell_A": [[3.927, 0.0, 0.0], [1.964, 6.965, 0.0], [0.0, 0.0, 36.5]], "fractional_positions": {"O": "0.7333 0.5344 0.8079; 0.9578 0.0842 0.7798; 0.1653 0.6701 0.7586; 0.3503 0.2999 0.7289; 0.5694 0.8619 0.7069; 0.7803 0.4398 0.6771; 0.9775 0.0456 0.6481; 0.1890 0.6223 0.6206; 0.4043 0.1917 0.5968; 0.5930 0.8144 0.5660; 0.8079 0.3845 0.5411; 0.0212 0.9578 0.5151; 0.2138 0.5727 0.4849; 0.4270 0.1460 0.4589; 0.6420 0.7161 0.4340; 0.8306 0.3388 0.4032; 0.0460 0.9082 0.3794; 0.2574 0.4850 0.3519; 0.4546 0.0908 0.3229; 0.6654 0.6687 0.2930; 0.8846 0.2307 0.2711; 0.0695 0.8605 0.2414; 0.2772 0.4464 0.2202; 0.5017 0.9962 0.1921", "La": "0.3129 0.3755 0.7913; 0.5851 0.8307 0.7764; 0.9338 0.1330 0.7116; 0.2001 0.6002 0.6960; 0.5566 0.8874 0.6288; 0.8229 0.3545 0.6149; 0.1746 0.6512 0.5479; 0.4406 0.1189 0.5335; 0.7944 0.4117 0.4665; 0.0604 0.8794 0.4521; 0.4120 0.1761 0.3851; 0.6783 0.6432 0.3712; 0.0349 0.9304 0.3040; 0.3012 0.3976 0.2884; 0.6497 0.6999 0.2236; 0.9220 0.1552 0.2087"}}, "run_times": ["a crystal's r²SCAN+rVV10 relaxation in VASP, with steps from PET-MAD (5 atoms): 461 s on 8 vCPUs (AMD EPYC).", "a search of the faces with the learned potential PET-MAD, 2 runs (40 atoms): 130 to 196 s each on 16 vCPUs (AMD EPYC).", "a film's r²SCAN+rVV10 relaxation in VASP, with steps from PET-MAD (40 atoms): 2,176 s on 16 vCPUs (AMD EPYC).", "a film's single points in VASP, in r²SCAN+rVV10, r²SCAN, PBEsol and the LDA, with Bader's charges by critic2 (40 atoms): 821 s on 16 vCPUs (AMD EPYC).", "a film's one-shot HSE06 single point in VASP, after one in r²SCAN+rVV10 (40 atoms): 1,123 s on 16 vCPUs (AMD EPYC).", "a crystal's single points in VASP, in r²SCAN+rVV10, r²SCAN, PBEsol and the LDA, with Bader's charges by critic2, 2 runs (5 atoms): 144 to 186 s each on 8 vCPUs (AMD EPYC).", "a crystal's one-shot HSE06 single point in VASP, after one in r²SCAN+rVV10, 2 runs (5 atoms): 117 to 155 s each on 8 vCPUs (AMD EPYC)."]}